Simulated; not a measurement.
{"formula": "Tl5Nb2S4Br9", "space_group": "Immm", "property": "effective masses", "method": {"name": "r²SCAN+rVV10 without spin–orbit coupling or phonons, as the bare bands' conductivity masses, averaged over each edge's carriers at 300 K", "program": "The DFT code and BoltzTraP2 26.3.1", "known_error": "In our tests against HSE06 with spin–orbit coupling, r²SCAN's mean masses were 8% off for the electrons of 12 semiconductors and 13% off for the holes of nine, which were mostly too light."}, "notes": ["A carrier's mass is the harmonic mean over directions.", "The distance to the next band is the least at one k-point, among the states within 0.1 eV of the edge.", "Spin–orbit coupling on its heavy atoms can change the masses markedly.", "Coordinates of k are in the reciprocal axes of the conventional cell.", "The remaining notes are on the crystal's structure and ground state.", "The gap in r²SCAN+rVV10 is typically 20 to 30% too narrow, by our tests."], "structure": {"cell": {"a": 7.139, "b": 10.101, "c": 15.888}, "sites": [["Tl", "2a", 0, 0, 0], ["Tl", "8l", 0, 0.282, 0.3364], ["Nb", "4j", 0.5, 0, 0.4098], ["S", "8n", 0.2496, 0.4003, 0], ["Br", "2b", 0, 0.5, 0.5], ["Br", "8l", 0, 0.2342, 0.1353], ["Br", "8m", 0.2494, 0, 0.2839]], "relaxed_in": "r²SCAN+rVV10", "starting_structure": "a calculated one from the Materials Project"}, "values": {"electron_mass_mₑ": 2.9, "electron_masses_by_direction_mₑ": {"along a": 1.3, "along b": 3.9, "along c": 41}, "electron_density_of_states_mass_mₑ": 4.6, "effective_density_of_conduction_states_at_300_K_per_cm3": 2.5e+20, "conduction_bottom_at": "zone-boundary point k = (0.5, 0.5, 0.5)", "distance_to_the_next_conduction_band_eV": 0.11, "hole_mass_mₑ": 2.6, "hole_masses_by_direction_mₑ": {"along a": 0.95, "along c": 15, "along b": 38}, "hole_density_of_states_mass_mₑ": 7.1, "effective_density_of_valence_states_at_300_K_per_cm3": 4.7e+20, "valence_top_at": "zone-boundary point k = (0.5, 0.5, 0)", "distance_to_the_next_valence_band_eV": 0.64}, "ground_state": {"method": "r²SCAN+rVV10", "program": "dft", "energy_above_hull_meV_per_atom": 4, "magnetic_order": "none"}, "notes_on_the_results": {"notes": ["The conduction band comes within 0.02 eV of its bottom at the zone-boundary point k = (0.5, 0.5, 0) too."]}, "run_times": {"this_property": ["r²SCAN+rVV10 single point with band energies, 5 runs (20 atoms, 24 k-points): from 10 s (bands at 24 k-points) to 46 s (bands at 320 k-points) on 16 vCPUs (AMD EPYC), summing to 2.9 min.", "r²SCAN+rVV10 single point with band energies (20 atoms, 24 k-points, bands at 1 k-point): 12 s on 4 vCPUs (AMD EPYC).", "BoltzTraP2, band interpolation and Boltzmann transport (20 atoms, 6 bands, 391 irreducible k-points): 2 s on 4 vCPUs (AMD EPYC).", "Together these used 47 vCPU-minutes."]}}